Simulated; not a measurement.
{"formula": "Pd9Cu2Ag", "space_group": "P4/mmm", "property": "relaxed structure and formation energy", "method": {"name": "r²SCAN", "program": "dft", "known_error": "On alloys and other crystals with few anions or none in our tests, it missed measured formation enthalpies by 0.05 eV per atom and volumes by 1.5% on average. Its competing phases and elements may have used any of our builds. Put on one zero, their energies agreed within 0.13 meV per atom in nine of ten, but about one magnetic run in fifty ended in another state."}, "notes": ["A learned potential took the relaxation's first steps, and DFT finished it. No distortion of lower symmetry was looked for, except any that an order of spins or orbitals brings, so the crystal may be unstable against one.", "The hull is built from a list of measured and predicted phases of these elements, in the same method. Most of those were relaxed by a learned potential and then loosely by DFT, which in a few left the potential's cell as it was.", "In our tests the cohesive energies of 22 transition metals missed by 0.4 eV per atom on average, and a compound carries its elements' errors in proportion.", "The states at the Fermi level are averaged over about 0.1 eV.", "A label such as Pd1 counts that element's sites, in the structure's order.", "The formation energy is relative to fcc Pd (ferromagnetic in r²SCAN, unlike the real metal; the moments lower that metal by about 10 meV per Pd atom), fcc Cu and fcc Ag.", "Our list of phases has no other structure of this formula, so none was compared."], "caution": "Some of these results are doubtful; see the notes after them.", "values": {"formation_energy_eV_per_atom": -0.047, "energy_above_hull_meV_per_atom": 7, "cohesive_energy_eV_per_atom": 4.01, "band_gap_eV": 0.0, "states_at_fermi_level_per_eV_per_atom": 1.08, "unenhanced_sommerfeld_coefficient_mJ_per_K2_per_mol_of_atoms": 2.55, "density_g_per_cm3": 11.33, "volume_Å3_per_atom": 14.57, "magnetic_order": "ferromagnetic", "kind_of_order_is_decided_in_this_method": false, "net_moment_μB_per_formula_unit": 0.73, "dimensions_of_bonding": 3, "is_polar": false, "nearest_neighbours_Å": {"Pd–Cu": 2.7, "Pd–Pd": 2.7, "Pd–Ag": 2.75}, "neighbours": {"Pd1": "4 Ag at 2.75 Å and 8 Pd at 2.81 Å [cuboctahedron]", "Pd2": "8 Pd (4 at 2.70 and 4 at 2.75 Å) and 4 Cu at 2.71 Å [cuboctahedron]", "Pd3": "8 Pd (4 at 2.70 and 4 at 2.71 Å) and 4 Cu at 2.75 Å [cuboctahedron]", "Pd4": "2 Cu at 2.70 Å, 8 Pd (2 at 2.71, 4 at 2.75 and 2 at 2.81 Å) and 2 Ag at 2.81 Å [cuboctahedron]", "Cu": "12 Pd (4 at 2.70, 4 at 2.71 and 4 at 2.75 Å) [cuboctahedron]", "Ag": "12 Pd (4 at 2.75 and 8 at 2.81 Å) [cuboctahedron]"}, "shortest_distances_of_other_pairs_Å": {"Cu–Cu": 3.77, "Ag–Ag": 3.88, "Cu–Ag": 3.91}, "lowest_mixture_of_other_formulas": [{"formula": "Pd", "share_of_atoms": 0.5}, {"formula": "PdCu", "space_group": "Pm-3m", "share_of_atoms": 0.333, "formation_energy_eV_per_atom": -0.124, "structure_is_from": "the Materials Project"}, {"formula": "PdAg", "space_group": "R-3m", "share_of_atoms": 0.167, "formation_energy_eV_per_atom": -0.076, "structure_is_from": "the Materials Project"}], "energy_above_that_mixture_meV_per_atom": 7}, "structure": {"cell": {"a": 3.884, "c": 11.591}, "sites": [["Pd", "1a", 0, 0, 0], ["Pd", "2e", 0, 0.5, 0.5], ["Pd", "2g", 0, 0, 0.3378], ["Pd", "4i", 0, 0.5, 0.1753], ["Cu", "2h", 0.5, 0.5, 0.3372], ["Ag", "1c", 0.5, 0.5, 0]], "relaxed_in": "r²SCAN", "before_relaxation": {"source": "a calculated one from the Alexandria database", "space_group": "P4/mmm", "cell": {"a": 3.931, "c": 11.741}, "sites": [["Pd", "1a", 0, 0, 0], ["Pd", "2e", 0, 0.5, 0.5], ["Pd", "2g", 0, 0, 0.3376], ["Pd", "4i", 0, 0.5, 0.175], ["Cu", "2h", 0.5, 0.5, 0.3371], ["Ag", "1c", 0.5, 0.5, 0]]}}, "notes_on_the_results": {"notes": ["Its moments are too faint for the states to be ranked, so the kind of order isn't decided.", "The relaxed crystal is itself among the listed phases, one from Alexandria.", "DFT often gives a metal weak moments that the real one lacks, so this one's may not be real."]}, "run_times": {"relaxation_and_ground_state": ["The learned potential PET-MAD, first guess at the structure, which DFT may not use (12 atoms): 10 s on 4 vCPUs (AMD EPYC).", "r²SCAN single point, 10 runs (12 atoms): from 10 s (243 k-points, light settings) to 35 s (243 k-points, spin-polarised, light settings) on 4 vCPUs (AMD EPYC), summing to 4.2 min.", "r²SCAN single point, 3 runs (12 atoms, spin-polarised): from 8 s (243 k-points, light settings) to 19 s (486 k-points) on 16 vCPUs (AMD EPYC), summing to 46 s.", "r²SCAN relaxation, 2 runs (12 atoms, spin-polarised, 4 steps): 29 s (256 k-points) and 30 s (486 k-points) on 16 vCPUs (AMD EPYC).", "r²SCAN single point with band energies (12 atoms, 486 k-points, bands at 126 k-points, spin-polarised): 26 s on 16 vCPUs (AMD EPYC).", "Together these used 52 vCPU-minutes."]}}